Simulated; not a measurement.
{"formula": "Ti", "space_group": "P6/mmm", "property": "surface energy and work function", "of": {"face": "(1 0 -1 1)", "termination": "Ti, with Ti at 0.38 Å and Ti at 0.77 Å beneath it as cut"}, "method": {"name": "r²SCAN on a slab", "program": "dft", "known_error": "In our r²SCAN tests, work functions were 0.2 eV too low on average and up to 0.7 (37 faces of 16 crystals), and five elements' mean surface energies within 21% of measurement; compounds' are untested."}, "notes": ["The surface stress is rough: in our test on one face of a metal, it went from 0.8 to 1.9 N/m with the mesh and the thickness.", "The cut breaks 45.0 Ti–Ti (2.64 to 2.99 Å) bonds per nm², for the two new faces together.", "The slab is bare and stoichiometric. A learned potential (PET-OMat) chose its cut and starting positions, from which r²SCAN relaxed it. A reconstruction may have been missed, and no other thickness was tried."], "values": {"surface_energy_J_per_m2": 2.2, "work_function_eV": 4.0, "tensile_surface_stress_averaged_over_directions_N_per_m": 2.3, "outer_atoms_move_out_from_slab_middle_A": {"Ti": 0.0}}, "measured": ["Measured on Ti (phase not stated): mean surface energy 1.69 J/m² (solid-vapor, at the melting point).", "Measured on Ti (phase not stated): mean surface energy 1.7 J/m² (high temperature, printed temperature unit doubtful).", "Measured on Ti (P63/mmc): work function 4.14 eV (contact potential).", "Measured on Ti (P63/mmc): work function 4.33 eV (approximate).", "Measured on Ti (P63/mmc): work function 4.3 eV."], "structure": {"cell": {"a": 4.568, "c": 2.825}, "sites": [["Ti", "1a", 0, 0, 0], ["Ti", "2d", "1/3", "2/3", 0.5]], "relaxed_in": "r²SCAN", "starting_structure": "a calculated one from the Materials Project", "slab": {"atoms": 21, "thickness_A": 16.1, "surface_cell": {"a": 4.57, "b": 5.37, "gamma": 64.8}}}, "ground_state": {"method": "r²SCAN", "program": "dft", "energy_above_hull_meV_per_atom": 6, "magnetic_order": "none"}, "notes_on_the_results": {"notes": ["The remaining notes are on the crystal's structure and ground state.", "The crystal lies 6 meV per atom above another structure of this formula, one from the Materials Project in space group P6/mmm, which starts out like this one and relaxes to a lower minimum."]}, "run_times": {"this_property": ["The learned potential PET-OMat, first guess at the structure, which DFT may not use (3 atoms): 8 s on 4 vCPUs (AMD EPYC).", "The learned potential PET-OMat, screening and relaxations of candidate slabs, 4 runs (at most 112 atoms): from 21 s (1 face) to 73 s (11 faces) on 16 vCPUs, summing to 2.5 min.", "r²SCAN relaxation in a fixed cell, 5 runs (cell with vacuum): from 70 s (18 atoms, 64 k-points, 4 steps) to 3.4 min (36 atoms, 40 k-points, 5 steps) on 16 vCPUs (AMD EPYC), summing to 11 min.", "r²SCAN single point, 5 runs: from 10 s (6 atoms, 2,040 k-points) to 96 s (24 atoms, 120 k-points, cell with vacuum) on 16 vCPUs (AMD EPYC), summing to 4.9 min.", "r²SCAN single point, 5 runs: from 4 s (3 atoms, 3,312 k-points) to 34 s (6 atoms, 2,040 k-points) on 4 vCPUs (AMD EPYC), summing to 1.8 min.", "Together these used 5.0 vCPU-hours.", "These runs were for 5 cuts of its faces together."]}}